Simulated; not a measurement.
{"title": "Si₂H₆(g) → SiH₃* + SiH₃*, at the two atoms of one dimer (bare Si and bare Si) on otherwise H-covered Si(001)-2×1, with one Sn atom in the nearest like top site that isn't bonded to the site", "sort": "dissociative adsorption", "process": "epitaxy on Si from the vapour, or its doping, pretreatment or contamination", "equation": "Si₂H₆(g) → SiH₃* + SiH₃*", "surface": "H-covered Si(001)-2×1, with one Sn atom in the nearest like top site that isn't bonded to the site: rows of dimers, eight to a cell. Each dangling bond bears H, except at the reacting site. The site is the two atoms of one dimer (Si and Si), which are bare. What it costs to uncover a site isn't counted. In the equation, * marks a group on the surface.", "molecules": ["disilane"], "series": [{"series": "dissociative adsorption, as a guest atom changes (reaction: Si₂H₆(g) → SiH₃* + SiH₃*; crystal: Si; face: (001)-2×1; cover of the other sites: H; at the two atoms of one dimer (bare Si and bare Si))", "what_changes": "a guest atom", "here": "with one Sn atom in the nearest like top site that isn't bonded to the site"}, {"series": "dissociative adsorption, as the reaction changes (crystal: Si; face: (001)-2×1; cover of the other sites: H; a guest atom: with one Sn atom in the nearest like top site that isn't bonded to the site; at the two atoms of one dimer (bare Si and bare Si))", "what_changes": "the reaction", "here": "Si₂H₆(g) → SiH₃* + SiH₃*"}], "method": {"slab": "The slab has 7 atomic layers, and was built at the bulk's r²SCAN+rVV10 lattice constants. Its lowest two layers are held, as is the underside's ending of H. The top's reconstruction and cover were chosen, and weren't tested against others. For this record DFT relaxed all but the 64 held atoms of the slab's 158 (SnSi₁₁₁H₄₆), in a periodic cell of 15.37 by 15.37 Å at 90° (2.36 nm²) that is 27.5 Å high.", "dft": "Plane-wave PAW DFT in our DFT code, with a cutoff of 510 eV (around which the plane waves fade out), the single k-point (0.25, 0.25), Gaussian smearing of 0.02 eV and a dipole correction. Each gas is one molecule in a box, at the same cutoff. Structures were converged on r²SCAN+rVV10's own forces, to 0.03 eV/Å unless a doubt says otherwise, by our optimiser, in which a learned potential only chooses the next point. Each energy is then a single point with a search for lower electronic states, magnetic ones included. The values in HSE06-D3(BJ), rev-vdW-DF2 and RPBE are such single points on r²SCAN+rVV10's structures, and not those methods' own minima or saddles. RPBE has no dispersion term, so can put a state that dispersion binds, as it does a large adsorbed molecule, far too high.", "search": "Paths were searched with the potential PET-MAD (PET-MAD-S 1.6, learned from r²SCAN without spin), with D3(BJ) added. From 2 choices of reacting atoms it relaxed 126 poses with the bonds half made, tried to climb from 21 of them to saddles, and drove the bonds from 10 other starts, and found 14 paths, repeats included. 4 of the lowest paths were then tried in DFT. The record gives one that runs downhill from the gas if there is one, and otherwise the lowest, preferring those without side reactions. Each saddle has a negative curvature in DFT, and was followed down on both sides. A lower path, or another reaction altogether, may exist. Any barrier between the gas and the path's start wasn't searched for in DFT.", "zero_point_terms": "They are harmonic, from the vibrations of 14 atoms at and around the reacting bonds, with all the others held. Each is for r²SCAN+rVV10's own states, and needn't suit a method whose value is between others.", "warnings": "The optimiser's points go through the program's interface for dynamics, which can warn of a trajectory's energy whenever the search jumps to an unrelated structure. A real change of electronic state at a given structure shows against its single point, and is then listed as a doubt."}, "known_errors": ["This sort of step missed our check against measurements. Against 3 measured activation energies of hydrides' and HCl's sticking on Si(001) and Ge(001), with zero-point terms added and the lowest of our mechanisms for each, r²SCAN+rVV10 was off by 0.33 eV on average (98% of their mean size), and too low in each. On the same structures the error was 0.26 eV (77%) in HSE06-D3(BJ), 0.21 eV (62%) in rev-vdW-DF2, 0.19 eV (57%) in RPBE. An apparent activation energy of sticking is only a rough measure of the saddle's energy from the gas.", "In 94 random steps of this kind, a second search with two to four times the tries found a path more than 0.1 eV lower, or one with no barrier, in 6, where barriers averaged 1.0 eV. Six slower ones hadn't ended, and neither search can find a mechanism that wasn't among its routes.", "On our structures, mostly of non-metals, VASP's single points repeated 133 of r²SCAN+rVV10's barriers to 0.008 eV on average (1% of their mean size), and 159 reaction energies to 0.012 eV (1%). A finer k-mesh moved such values by under 0.01 eV on average (under 1%), and by 0.17 eV at most.", "Energies are electronic ones, extrapolated to no smearing, with no zero-point, thermal or entropy terms and no spin–orbit coupling. They hold for this slab and coverage, and the slab's size wasn't varied for this case."], "reacting_bonds": {"site_and_mechanism": "SiH₃ goes to a surface Si atom and SiH₃ to the other", "bonds_to_form": ["Si159–Si12", "Si160–Si11"], "bonds_to_break": ["Si159–Si160"]}, "outcome": "One saddle was found on the path.", "values": [{"quantity": "barrier", "definition": "The energy of the saddle less that of the path's start.", "eV": {"r²SCAN+rVV10": 0.53, "HSE06-D3(BJ)": 0.59, "rev-vdW-DF2": 0.53, "RPBE": 0.53}, "agreement": "The slab's 3 methods with dispersion span 0.06 eV, or 11% of r²SCAN+rVV10's value.", "zero_point_term_to_add_eV": {"r²SCAN+rVV10": -0.07}}, {"quantity": "saddle's energy from the gas", "definition": "The energy of the saddle less that of the reactants apart. It's negative where the saddle lies below the gas's level.", "eV": {"r²SCAN+rVV10": 0.07, "HSE06-D3(BJ)": -0.07, "rev-vdW-DF2": 0.1, "RPBE": 0.69}, "agreement": "The slab's 3 methods with dispersion disagree on the sign, and span 0.17 eV. RPBE, without dispersion, has the same sign as r²SCAN+rVV10.", "zero_point_term_to_add_eV": {"r²SCAN+rVV10": -0.04}}, {"quantity": "reverse barrier", "definition": "The energy of the saddle less that of the path's end.", "eV": {"r²SCAN+rVV10": 2.75, "HSE06-D3(BJ)": 2.82, "rev-vdW-DF2": 2.59, "RPBE": 2.55}, "agreement": "The slab's 3 methods with dispersion span 0.23 eV, or 8% of r²SCAN+rVV10's value.", "zero_point_term_to_add_eV": {"r²SCAN+rVV10": -0.08}}, {"quantity": "largest rise", "definition": "Each method's own largest rise from one state to a later one, between the reactants and the products, among the states that it calculated. In r²SCAN+rVV10 it's from the path's start to the saddle.", "eV": {"r²SCAN+rVV10": 0.53, "HSE06-D3(BJ)": 0.59, "rev-vdW-DF2": 0.53, "RPBE": 0.69}, "agreement": "The slab's 3 methods with dispersion span 0.06 eV, or 11% of r²SCAN+rVV10's value.", "zero_point_term_to_add_eV": {"r²SCAN+rVV10": -0.07}}, {"quantity": "adsorption energy", "definition": "The energy of the path's start less that of the reactants apart. It's negative where the gas binds, before it reacts. Only places near the reacting sites were searched.", "eV": {"r²SCAN+rVV10": -0.46, "HSE06-D3(BJ)": -0.66, "rev-vdW-DF2": -0.43, "RPBE": 0.16}, "agreement": "The slab's 3 methods with dispersion agree on the sign, and span 0.23 eV, or 50% of r²SCAN+rVV10's value. RPBE, without dispersion, has the opposite sign to r²SCAN+rVV10.", "zero_point_term_to_add_eV": {"r²SCAN+rVV10": 0.03}}, {"quantity": "reaction energy", "definition": "The energy of the path's end less that of the reactants apart. It's negative where the step releases energy. The product is the minimum in which this path ends, and may not be the lowest.", "eV": {"r²SCAN+rVV10": -2.68, "HSE06-D3(BJ)": -2.89, "rev-vdW-DF2": -2.49, "RPBE": -1.86}, "agreement": "The slab's 3 methods with dispersion agree on the sign, and span 0.40 eV, or 15% of r²SCAN+rVV10's value. RPBE, without dispersion, has the same sign as r²SCAN+rVV10.", "zero_point_term_to_add_eV": {"r²SCAN+rVV10": 0.04}}], "rate_constants": {"about": "log₁₀ of rates in s⁻¹ over one saddle at one site, by harmonic transition-state theory. Each takes its method's energies, and r²SCAN+rVV10's quantum vibrations of the atoms that the zero-point terms cover, with those under 50 cm⁻¹ raised to that. The spread is that of the methods with dispersion. It isn't the whole error, since tunnelling, other paths, anharmonic motion and the other atoms' entropy are left out. None is given where a barrier is too low for the theory, or from a molecule that the method binds by under 3kT. They haven't been checked against measurements, and aren't rates of growth or etching.", "tables": [{"of": "From the gas over the saddle. It's for a free site and an ideal gas at 1 Torr, and holds while adsorbed molecules mostly desorb again. None is given where they would mostly fill the site.", "rates": [{"celsius": 400, "log10_per_second": {"r²SCAN+rVV10": 1.4, "HSE06-D3(BJ)": 2.4, "rev-vdW-DF2": 1.1, "RPBE": -3.3}, "spread_in_decades": 1.3}, {"celsius": 600, "log10_per_second": {"r²SCAN+rVV10": 1.6, "HSE06-D3(BJ)": 2.4, "rev-vdW-DF2": 1.4, "RPBE": -2.0}, "spread_in_decades": 1.0}, {"celsius": 800, "log10_per_second": {"r²SCAN+rVV10": 1.8, "HSE06-D3(BJ)": 2.4, "rev-vdW-DF2": 1.6, "RPBE": -1.2}, "spread_in_decades": 0.8}, {"celsius": 1000, "log10_per_second": {"r²SCAN+rVV10": 1.9, "HSE06-D3(BJ)": 2.5, "rev-vdW-DF2": 1.8, "RPBE": -0.5}, "spread_in_decades": 0.7}]}, {"of": "From the path's start over the saddle. The molecule can desorb instead, so this doesn't rank gases by how readily they react.", "rates": [{"celsius": 400, "log10_per_second": {"r²SCAN+rVV10": 9.2, "HSE06-D3(BJ)": 8.7, "rev-vdW-DF2": 9.2, "RPBE": null}, "spread_in_decades": 0.5}, {"celsius": 600, "log10_per_second": {"r²SCAN+rVV10": 10.0, "HSE06-D3(BJ)": 9.7, "rev-vdW-DF2": 10.0, "RPBE": null}, "spread_in_decades": 0.3}, {"celsius": 800, "log10_per_second": {"r²SCAN+rVV10": 10.6, "HSE06-D3(BJ)": 10.3, "rev-vdW-DF2": 10.6, "RPBE": null}, "spread_in_decades": 0.3}, {"celsius": 1000, "log10_per_second": {"r²SCAN+rVV10": 10.9, "HSE06-D3(BJ)": 10.7, "rev-vdW-DF2": 10.9, "RPBE": null}, "spread_in_decades": 0.2}]}, {"of": "Backwards from the path's end over the saddle.", "rates": [{"celsius": 400, "log10_per_second": {"r²SCAN+rVV10": -7.8, "HSE06-D3(BJ)": -8.3, "rev-vdW-DF2": -6.7, "RPBE": -6.3}, "spread_in_decades": 1.6}, {"celsius": 600, "log10_per_second": {"r²SCAN+rVV10": -3.2, "HSE06-D3(BJ)": -3.6, "rev-vdW-DF2": -2.3, "RPBE": -2.1}, "spread_in_decades": 1.3}, {"celsius": 800, "log10_per_second": {"r²SCAN+rVV10": -0.3, "HSE06-D3(BJ)": -0.7, "rev-vdW-DF2": 0.4, "RPBE": 0.6}, "spread_in_decades": 1.1}, {"celsius": 1000, "log10_per_second": {"r²SCAN+rVV10": 1.7, "HSE06-D3(BJ)": 1.4, "rev-vdW-DF2": 2.3, "RPBE": 2.4}, "spread_in_decades": 0.9}]}]}, "notes": ["A separate search over sites and conformers found no product of this equation alone that lies more than 0.05 eV below this path's.", "HSE06-D3(BJ)'s values are less sure, since the program warned of the surface before the step (dispersion reference change)."], "states": {"about": "All of these are r²SCAN+rVV10's, unless a key names another method. An atom's number is its place in the cell, and a bonded neighbour is any atom within about 1.3 times the sum of the covalent radii, which at a saddle can be a mere contact. Energies count from the surface before the step, with any arriving gas far away. An imaginary wavenumber is from DFT's curvature along a direction that the optimiser's model gave, so its size is a lower limit. Stiff vibrations are the harmonic ones above 1300 cm⁻¹, of the atoms around the reacting bonds alone. Bader's charges are left out where their basins were doubtful, and on a slab with covalent bonds between like atoms, where their signs can mislead. Löwdin's are on another scale, and are too positive by the electrons that their orbitals miss, as their mean shows. A slab's gap and edges are those of the whole thin slab at its k-points, surface states and underside included, so they aren't the material's own. Those points omit Γ, so they can overstate even the slab's gap, and serve only to compare states. Where a molecule has no bound empty level, its LUMO is a state of its box. The dipole is the whole cell's, and is positive where its positive end is on top.", "in_order": [{"state": "the surface before the step", "is": "a minimum", "bonded_neighbours_Å": {"Si11": "Si12 2.31, Si27 2.31, Si23 2.31", "Si12": "Si11 2.31, Si28 2.38, Si24 2.39"}, "loewdin_charges_e": {"Si11": 0.23, "Si12": -0.15, "mean of all atoms": 0.04}, "gap_eV": {"r²SCAN+rVV10": 1.19, "HSE06-D3(BJ)": 1.58}, "band_edges_from_the_vacuum_eV": {"r²SCAN+rVV10": {"highest_filled": -5.14, "lowest_empty": -3.95}, "HSE06-D3(BJ)": {"highest_filled": -5.33, "lowest_empty": -3.74}}, "dipole_e_Å": 0.15}, {"state": "the arriving gas", "is": "a molecule of Si₂H₆", "lengths_Å": {"Si159–Si160": 2.34}, "stiff_vibrations_per_cm": [2209, 2214, 2215, 2216, 2224, 2225], "bonded_neighbours_Å": {"Si159": "H164 1.48, H165 1.48, H166 1.48, Si160 2.34", "Si160": "H163 1.48, H162 1.48, H161 1.48, Si159 2.34"}, "loewdin_charges_e": {"Si159": 0.4, "Si160": 0.4, "mean of all atoms": 0.05}, "homo_lumo_gap_eV": {"r²SCAN+rVV10": 7.19, "HSE06-D3(BJ)": 7.45}}, {"state": "the path's start", "is": "a minimum", "energy_eV": -0.46, "lengths_Å": {"Si159–Si12": 3.64, "Si160–Si11": 2.96, "Si159–Si160": 2.34}, "stiff_vibrations_per_cm": [1783, 2178, 2188, 2240, 2253, 2256], "bonded_neighbours_Å": {"Si11": "H163 1.79, Si27 2.33, Si23 2.33, Si12 2.37", "Si12": "Si11 2.37, Si28 2.39, Si24 2.39", "Si159": "H165 1.48, H164 1.48, H166 1.49, Si160 2.34", "Si160": "H162 1.48, H161 1.49, H163 1.56, Si159 2.34"}, "loewdin_charges_e": {"Si11": 0.25, "Si12": -0.23, "Si159": 0.41, "Si160": 0.49, "mean of all atoms": 0.04}, "gap_eV": {"r²SCAN+rVV10": 1.55, "HSE06-D3(BJ)": 1.98}, "dipole_e_Å": 0.48, "other_bonds_since_the_reactants": "Si11–H163 formed"}, {"state": "the saddle", "is": "a saddle", "energy_eV": 0.07, "lengths_Å": {"Si159–Si12": 2.56, "Si160–Si11": 2.91, "Si159–Si160": 2.43}, "angles_deg": {"Si160–Si159–Si12": 82, "Si159–Si160–Si11": 95}, "imaginary_wavenumber_per_cm": 214, "stiff_vibrations_per_cm": [1555, 1870, 2030, 2096, 2158, 2202], "bonded_neighbours_Å": {"Si11": "H163 1.65, Si27 2.32, Si23 2.32, Si12 2.38, Si160 2.91", "Si12": "Si28 2.36, Si24 2.37, Si11 2.38, Si159 2.56", "Si159": "H164 1.49, H165 1.51, H166 1.54, Si160 2.43, Si12 2.56", "Si160": "H162 1.50, H161 1.50, H163 1.68, Si159 2.43, Si11 2.91"}, "loewdin_charges_e": {"Si11": 0.21, "Si12": -0.07, "Si159": 0.38, "Si160": 0.37, "mean of all atoms": 0.04}, "gap_eV": {"r²SCAN+rVV10": 1.32, "HSE06-D3(BJ)": 1.75}, "dipole_e_Å": 0.07, "other_bonds_since_the_reactants": "Si11–H163 formed"}, {"state": "the path's end", "is": "a minimum", "energy_eV": -2.68, "lengths_Å": {"Si159–Si12": 2.34, "Si160–Si11": 2.34, "Si159–Si160": 4.13}, "stiff_vibrations_per_cm": [2196, 2198, 2206, 2208, 2212, 2216], "bonded_neighbours_Å": {"Si11": "Si160 2.34, Si27 2.34, Si23 2.34, Si12 2.41", "Si12": "Si159 2.34, Si28 2.36, Si24 2.36, Si11 2.41", "Si159": "H166 1.49, H165 1.49, H164 1.49, Si12 2.34", "Si160": "H161 1.48, H162 1.49, H163 1.49, Si11 2.34"}, "loewdin_charges_e": {"Si11": 0.01, "Si12": 0.01, "Si159": 0.4, "Si160": 0.4, "mean of all atoms": 0.04}, "gap_eV": {"r²SCAN+rVV10": 1.99, "HSE06-D3(BJ)": 2.45}, "dipole_e_Å": 0.2}]}, "structures": {"about": "Positions in Å of the reacting groups and the atoms that hold them, with the vacuum along +z. The slab is periodic in its plane, so two bonded atoms may be printed a cell apart. The minima and saddles are r²SCAN+rVV10's.", "the path's start": "Si11 8.69 7.74 14.68; Si12 10.99 7.70 15.26; Si23 7.78 5.82 13.74; Si24 11.43 5.84 13.81; Si27 7.80 9.67 13.74; Si28 11.41 9.54 13.81; Si159 9.89 6.59 18.55; Si160 8.39 8.11 17.61; H161 7.10 8.24 18.34; H162 8.92 9.46 17.33; H163 7.85 7.56 16.25; H164 10.13 5.45 17.64; H165 11.16 7.29 18.89; H166 9.26 6.09 19.80", "the saddle": "Si11 8.52 7.74 14.78; Si12 10.88 7.70 15.09; Si23 7.76 5.80 13.75; Si24 11.44 5.79 13.79; Si27 7.78 9.68 13.75; Si28 11.43 9.59 13.79; Si159 11.25 7.49 17.61; Si160 8.88 7.98 17.66; H161 7.84 7.77 18.73; H162 8.82 9.46 17.41; H163 7.95 7.57 16.32; H164 11.37 6.02 17.74; H165 12.64 8.07 17.44; H166 11.06 8.03 19.04", "the path's end": "Si11 8.40 7.75 14.99; Si12 10.82 7.70 14.99; Si23 7.77 5.85 13.77; Si24 11.43 5.77 13.77; Si27 7.81 9.64 13.74; Si28 11.42 9.61 13.76; Si159 11.66 7.64 17.17; Si160 7.53 7.83 17.15; H161 7.73 6.54 17.87; H162 8.20 8.90 17.93; H163 6.07 8.12 17.09; H164 11.04 6.52 17.93; H165 13.13 7.43 17.14; H166 11.37 8.92 17.88"}, "run_times": ["relaxations with the learned potential PET-MAD and D3(BJ) (158 atoms): 86 s on 8 vCPUs (AMD EPYC).", "r²SCAN+rVV10 relaxation in our DFT code, with the learned potential PET-MAD choosing the steps, 8 runs (158 to 166 atoms): 70 to 250 s each on 16 vCPUs (AMD EPYC, Intel Xeon).", "r²SCAN+rVV10 single point in our DFT code, with a search for lower electronic states, 11 runs (158 to 166 atoms): 121 to 300 s each on 16 vCPUs (AMD EPYC, Intel Xeon).", "search for the step's paths with the learned potential PET-MAD and D3(BJ) (166 atoms): 4,927 s on 16 vCPUs (AMD EPYC).", "r²SCAN+rVV10 relaxation of a molecule in our DFT code, with the learned potential PET-MAD choosing the steps (8 atoms): 16 s on 8 vCPUs (AMD EPYC).", "r²SCAN+rVV10 single point of a molecule in our DFT code, with a search for lower electronic states (8 atoms): 25 s on 8 vCPUs (AMD EPYC).", "r²SCAN+rVV10 search for saddles and their ends in our DFT code, with the learned potential PET-MAD choosing the steps (166 atoms): 1,999 s on 16 vCPUs (AMD EPYC).", "rev-vdW-DF2 single point of a molecule in our DFT code, with a search for lower electronic states (8 atoms): 11 s on 8 vCPUs (AMD EPYC).", "RPBE single point of a molecule in our DFT code, with a search for lower electronic states (8 atoms): 6 s on 8 vCPUs (AMD EPYC).", "HSE06-D3(BJ) single point of a molecule in our DFT code, with a search for lower electronic states (8 atoms): 13 s on 8 vCPUs (AMD EPYC).", "rev-vdW-DF2 single point in our DFT code, with a search for lower electronic states (158 atoms): 90 s on 16 vCPUs (AMD EPYC).", "RPBE single point in our DFT code, with a search for lower electronic states (158 atoms): 89 s on 16 vCPUs (Intel Xeon).", "HSE06-D3(BJ) single point in our DFT code, with a search for lower electronic states (158 atoms): 22 s on one H200.", "rev-vdW-DF2 single points on 3 structures in our DFT code, with a search for lower electronic states (166 atoms): 338 s on 16 vCPUs (AMD EPYC).", "RPBE single points on 3 structures in our DFT code, with a search for lower electronic states (166 atoms): 228 s on 16 vCPUs (AMD EPYC).", "HSE06-D3(BJ) single points on 3 structures in our DFT code, with a search for lower electronic states (166 atoms): 65 s on one H200.", "r²SCAN+rVV10 force constants by finite differences in our DFT code, 4 runs (158 to 166 atoms): 675 to 1,627 s each on 16 vCPUs (AMD EPYC).", "r²SCAN+rVV10 force constants by finite differences in our DFT code (8 atoms): 80 s on 8 vCPUs (AMD EPYC).", "search for the lowest product with the learned potential PET-MAD and D3(BJ) (166 atoms): 369 s on 16 vCPUs (Intel Xeon)."]}